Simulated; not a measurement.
{"title": "The residual resistivity of amorphous Ta48Al12N40", "composition, at.%": {"Ta": 47.9, "Al": 12.1, "N": 40.0}, "series": ["The residual resistivity of amorphous Ta–Al–N with Ta:Al about 4:1", "The residual resistivity of amorphous Ta–Al–N with about 40 at.% N"], "method": "The Kubo–Greenwood formula, summed by our own script on the levels and velocities of plane-wave PAW DFT in VASP 6.6.1, in r²SCAN, PBEsol and LDA, all on structures that PBEsol relaxed at 520 eV on 2×2×2 k-points. Each method has one self-consistent run on each cell, on 8 other inequivalent k-points, at 400 eV, with a Gaussian smearing of 0.1 eV and the PBE PAW datasets N, Al and Ta. The runs have no spin, and no moments were tried. A periodic cell conducts perfectly by itself, so each one's conductivity, as a mean over directions, was summed with an added scattering rate η of 0.1 to 0.5 eV (a Lorentzian's half width), and fitted to 1/(ρ + aη) + cη. The result is the cells' mean ρ, and the extrapolation is our own. The atoms are at rest, so it leaves out phonons, as well as grain boundaries, surfaces, spin–orbit coupling and localisation beyond the cell.", "structures found by": "Three glasses of 140 atoms in a cube were quenched on the learned potential PET-MAD-XS, which has no spin, with every mass set to 40 u. Each random packing was held at 4200 K for 4 ps, cooled to 1260 K at a fixed volume, in 20 ps, and then further at zero pressure. The learned potential PET-MAD relaxed its atoms, and PBEsol then relaxed those and its volume. That is a far faster quench than any real one, and a deposited film may be less dense, differently ordered, partly crystalline or of several phases.", "our tests": "We haven't tested the size of the glass's cell, or the speed of its quench.", "lab check": "This method missed its lab check on glasses. r²SCAN (or PBEsol, for one with moments) was off by a factor of 1.5 on average, where our limit for passing is 1.35, against the measured resistivities of 14 amorphous alloys of transition metals with Si, Al or N. It was too low for 12 of them, and sevenfold too low for the richest in Si. It also put two of Ti with Si in the wrong order, among three pairs that differ only in composition. All were of two elements, only one had N, and none had Cu, Ru, Rh, Ir, B, C, O or two transition metals.", "results": {"r²SCAN": {"the residual resistivity, in µΩ·cm": 283, "the same from each cell alone, µΩ·cm": [284, 310, 254], "the same from η of 0.2 to 0.6 eV, µΩ·cm": 280, "states at the Fermi level, per eV and atom": 0.34}, "PBEsol": {"the residual resistivity, in µΩ·cm": 264, "the same from each cell alone, µΩ·cm": [264, 288, 241], "the same from η of 0.2 to 0.6 eV, µΩ·cm": 261, "states at the Fermi level, per eV and atom": 0.37}, "LDA": {"the residual resistivity, in µΩ·cm": 262, "the same from each cell alone, µΩ·cm": [262, 285, 240], "the same from η of 0.2 to 0.6 eV, µΩ·cm": 258, "states at the Fermi level, per eV and atom": 0.38}}, "the methods' range, as % of their mean": 8, "each element's rough share of the states at the Fermi level within the atoms' spheres, in r²SCAN, %": {"Ta": 89, "Al": 2, "N": 10}, "the relaxed cells, in PBEsol": {"density, g/cm³": 12.1, "shortest and typical distance from an atom of the first element to the nearest of the second, Å": {"Al–Al": [2.54, 2.79], "Al–N": [1.81, 1.96], "Al–Ta": [2.53, 2.74], "N–N": [2.44, 2.72], "N–Ta": [1.93, 2.06], "Ta–Ta": [2.62, 2.82]}}, "the first cell": {"vectors, Å": [[12.207, 0.0, 0.0], [0.0, 12.207, 0.0], [0.0, 0.0, 12.207]], "atoms, Å": [["N", 3.37, 5.58, 2.02], ["N", 11.67, 10.64, 1.39], ["N", 10.84, 8.41, 2.59], ["N", 3.96, 6.94, 0.03], ["N", 11.02, 6.43, 6.16], ["N", 2.48, 12.02, 10.05], ["N", 5.59, 3.19, 5.63], ["N", 6.46, 9.6, 5.88], ["N", 1.72, 11.73, 4.37], ["N", 11.32, 3.1, 1.88], ["N", 8.99, 10.67, 4.28], ["N", 4.26, 1.61, 3.65], ["N", 4.18, 10.71, 3.89], ["N", 3.28, 10.65, 6.54], ["N", 5.04, 2.58, 9.9], ["N", 4.99, 6.59, 9.77], ["N", 1.57, 1.59, 2.38], ["N", 3.05, 1.62, 6.4], ["N", 8.51, 6.85, 4.29], ["N", 0.83, 1.59, 8.69], ["N", 7.24, 4.29, 3.58], ["N", 0.29, 5.73, 11.96], ["N", 9.16, 1.8, 2.13], ["N", 0.79, 11.87, 6.95], ["N", 7.18, 1.19, 11.23], ["N", 11.28, 0.25, 3.22], ["N", 1.74, 8.11, 11.38], ["N", 5.52, 4.66, 11.74], ["N", 4.61, 0.3, 8.34], ["N", 6.36, 6.44, 1.95], ["N", 9.23, 8.67, 6.18], ["N", 2.26, 3.62, 4.15], ["N", 9.55, 3.14, 10.54], ["N", 11.49, 6.58, 9.06], ["N", 7.62, 6.43, 10.43], ["N", 1.75, 9.64, 2.58], ["N", 6.96, 5.64, 6.27], ["N", 9.45, 4.47, 5.14], ["N", 2.47, 5.19, 9.34], ["N", 5.89, 10.83, 1.66], ["N", 9.34, 8.31, 9.02], ["N", 10.97, 1.33, 11.84], ["N", 5.49, 0.09, 5.7], ["N", 3.39, 9.23, 9.55], ["N", 3.22, 4.15, 6.8], ["N", 0.28, 9.07, 4.84], ["N", 2.42, 2.97, 0.26], ["N", 0.21, 2.2, 5.5], ["N", 8.36, 2.56, 6.73], ["N", 8.02, 4.71, 8.74], ["N", 7.21, 1.17, 4.15], ["N", 7.71, 3.27, 0.43], ["N", 5.94, 1.36, 1.56], ["N", 11.74, 9.51, 11.05], ["N", 10.23, 1.43, 8.72], ["N", 10.19, 0.62, 5.96], ["Al", 5.29, 9.16, 4.02], ["Al", 5.08, 4.88, 6.53], ["Al", 7.73, 7.94, 1.36], ["Al", 8.94, 6.14, 6.05], ["Al", 5.16, 12.2, 0.21], ["Al", 7.76, 1.23, 0.91], ["Al", 6.57, 1.63, 6.49], ["Al", 7.25, 10.8, 9.64], ["Al", 8.68, 10.79, 11.9], ["Al", 0.8, 7.67, 8.38], ["Al", 3.83, 4.34, 0.65], ["Al", 9.65, 6.2, 12.17], ["Al", 6.73, 6.16, 4.06], ["Al", 3.71, 2.84, 5.07], ["Al", 2.62, 5.89, 7.42], ["Al", 7.6, 3.92, 5.56], ["Al", 3.47, 7.09, 4.99], ["Ta", 1.86, 3.3, 8.59], ["Ta", 11.99, 7.38, 10.92], ["Ta", 10.23, 0.05, 1.36], ["Ta", 7.84, 4.4, 10.85], ["Ta", 4.31, 2.49, 7.91], ["Ta", 9.62, 3.56, 3.2], ["Ta", 0.56, 2.03, 0.59], ["Ta", 7.97, 8.76, 4.64], ["Ta", 3.52, 0.02, 5.32], ["Ta", 7.28, 11.47, 5.31], ["Ta", 10.22, 10.16, 9.53], ["Ta", 9.36, 3.32, 8.44], ["Ta", 8.12, 8.39, 10.63], ["Ta", 4.41, 11.13, 9.98], ["Ta", 0.51, 7.89, 3.05], ["Ta", 11.68, 0.04, 8.49], ["Ta", 3.06, 8.79, 7.39], ["Ta", 8.68, 0.39, 7.7], ["Ta", 4.56, 7.25, 2.11], ["Ta", 9.31, 0.65, 3.89], ["Ta", 11.66, 2.39, 10.06], ["Ta", 6.15, 9.7, 12.2], ["Ta", 11.35, 5.31, 4.52], ["Ta", 10.56, 7.94, 7.43], ["Ta", 9.77, 6.75, 2.71], ["Ta", 2.42, 0.29, 8.07], ["Ta", 2.39, 9.72, 4.54], ["Ta", 5.94, 6.72, 11.78], ["Ta", 0.86, 7.15, 5.74], ["Ta", 9.44, 6.21, 9.31], ["Ta", 3.19, 1.79, 10.76], ["Ta", 7.69, 4.96, 1.58], ["Ta", 0.96, 11.75, 2.44], ["Ta", 5.33, 10.79, 7.27], ["Ta", 5.69, 7.68, 6.33], ["Ta", 10.46, 9.04, 0.64], ["Ta", 1.61, 4.32, 11.14], ["Ta", 3.68, 8.91, 11.8], ["Ta", 0.37, 2.78, 3.48], ["Ta", 5.58, 12.11, 3.24], ["Ta", 10.4, 2.72, 5.79], ["Ta", 5.82, 2.67, 11.87], ["Ta", 11.76, 11.59, 11.48], ["Ta", 9.16, 0.91, 10.53], ["Ta", 7.9, 10.5, 2.39], ["Ta", 2.01, 6.59, 0.65], ["Ta", 0.3, 9.85, 6.79], ["Ta", 2.94, 7.12, 9.95], ["Ta", 3.43, 1.7, 1.6], ["Ta", 1.08, 9.47, 0.64], ["Ta", 4.43, 4.56, 9.91], ["Ta", 1.21, 3.89, 5.92], ["Ta", 1.87, 5.41, 3.37], ["Ta", 12.14, 0.23, 5.19], ["Ta", 5.43, 8.61, 9.36], ["Ta", 7.81, 9.06, 7.68], ["Ta", 10.85, 10.25, 3.47], ["Ta", 6.11, 2.59, 3.36], ["Ta", 11.58, 5.01, 7.72], ["Ta", 1.44, 10.06, 9.95], ["Ta", 11.87, 5.06, 1.59], ["Ta", 2.43, 11.74, 12.11], ["Ta", 6.29, 1.04, 9.38], ["Ta", 9.82, 2.96, 0.39], ["Ta", 6.62, 6.13, 8.47], ["Ta", 9.95, 10.68, 6.23], ["Ta", 3.74, 10.27, 1.87]]}, "run_times": ["melting and quenching, on the learned potential PET-MAD-XS, 3 runs (140 atoms): 1,442 to 1,458 s each on 4 vCPUs (AMD EPYC).", "relaxations with the learned potential PET-MAD, and not DFT, 3 runs (140 atoms): 43 to 65 s each on 4 vCPUs (AMD EPYC).", "PBEsol relaxation, in VASP, 5 runs (140 atoms): 803 to 2,257 s each on 32 vCPUs (AMD EPYC, Intel Xeon).", "r²SCAN single point with optical matrix elements, in VASP, 3 runs (140 atoms): 417 to 768 s each on 32 vCPUs (AMD EPYC).", "PBEsol single point with optical matrix elements, in VASP, 3 runs (140 atoms): 315 to 620 s each on 32 vCPUs (AMD EPYC, Intel Xeon).", "LDA single point with optical matrix elements, in VASP, 3 runs (140 atoms): 370 to 531 s each on 32 vCPUs (AMD EPYC, Intel Xeon)."]}